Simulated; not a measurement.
{"formula": "SrHf(PO4)2", "space_group": "P-3", "property": "band gap under pressure", "method": {"name": "r²SCAN, from cells of slightly less and more volume with the shape and atoms relaxed, at 0 K", "program": "dft", "known_error": "In our tests of r²SCAN on nine mostly stiff crystals without moments, the gap's dE/d ln V was on average 1.0 eV from the measured one and its dE/dP 7 meV per GPa, though a soft crystal's error per GPa can be many times that."}, "notes": ["The slopes leave out spin–orbit coupling, which can change them.", "The remaining notes are on the crystal's structure and ground state.", "The gap in r²SCAN is typically 20 to 30% too narrow, by our tests."], "caution": "Some of these results are doubtful; see the notes after them.", "structure": {"cell": {"a": 5.155, "c": 7.149}, "sites": [["Sr", "1a", 0, 0, 0], ["Hf", "1b", 0, 0, 0.5], ["P", "2d", "1/3", "2/3", 0.2403], ["O", "2d", "1/3", "2/3", 0.0304], ["O", "6g", 0.1211, 0.3495, 0.3178]], "relaxed_in": "r²SCAN", "starting_structure": "a calculated one from the Alexandria database"}, "values": {"gap_slope_with_pressure_meV_per_GPa": null, "gap_slope_with_log_volume_eV": null, "least_direct_gap_slope_with_log_volume_eV": null, "hydrostatic_bulk_modulus_GPa": null}, "ground_state": {"method": "r²SCAN", "program": "dft", "energy_above_hull_meV_per_atom": 28, "band_gap_eV": 5.23, "band_gap_with_spin_orbit_eV": 5.2, "magnetic_order": "none"}, "notes_on_the_results": {"notes": ["Under pressure the structure rearranges, with atoms moving by up to 0.13 Å, so the numbers that follow may be far off, and don't count as results. With 2% less and more volume (steps of 0.02 in ln V), and the shape and atoms relaxed, the pressure changes by +0.66 and −0.61 GPa, which is a bulk modulus of 31.8 GPa. Each 1% of volume changes a by 0.59% and c by −0.18%. The r²SCAN gap changes by +225 meV when squeezed and by −255 meV when stretched. Those make no single slope. The squeezed side alone gives a dE/d ln V of −11.23 eV and the stretched side −12.74, and neither counts as a result. The least direct gap changes by +207 meV when squeezed and by −241 meV when stretched. Those make no single slope. The squeezed side alone gives a dE/d ln V of −10.36 eV and the stretched side −12.03, and neither counts as a result.", "The remaining notes are on the crystal's structure and ground state.", "Another structure of this formula, one built by analogy with a form of SrTiP₂O₈, in space group C2/c, lies 24 meV per atom below the crystal."]}, "run_times": {"this_property": ["r²SCAN relaxation in a fixed cell, 7 runs (12 atoms, 294 k-points): from 7 s to 23 s (both of those: 5 steps) on 16 vCPUs, summing to 86 s.", "r²SCAN single point with band energies, 3 runs (12 atoms, 72 k-points, bands at 50 k-points): 12 to 14 s each on 4 vCPUs (Intel Xeon), summing to 39 s.", "Together these used 26 vCPU-minutes."]}}